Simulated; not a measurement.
{"formula": "ScZrFe4", "space_group": "F-43m", "property": "magnetocrystalline anisotropy and orbital moments", "method": {"name": "r²SCAN with spin–orbit coupling, by second variation with a local stand-in for r²SCAN's exchange–correlation kernel in the spins' response", "program": "dft", "known_error": "We haven't tested its orbital moments against measurements."}, "notes": ["Orbital moments are means over a site's atoms, within atomic spheres, in second variation, and positive where parallel to the atom's spin.", "The finest k-mesh has 432 points, with 60 empty bands and a smearing of 0.1 eV.", "The remaining notes are on the crystal's structure and ground state.", "r²SCAN can give a metal moments that are too large, or that the real one lacks, and can choose the wrong order."], "values": {"anisotropy_constant_MJ_per_m3": null, "spin_magnetisation_T": 0.92, "orbital_moments_μB": {"spins along a": {"Sc": -0.003, "Zr": -0.015, "Fe": 0.036}}}, "structure": {"cell": {"a": 7.07}, "sites": [["Sc", "4a", 0, 0, 0], ["Zr", "4c", 0.25, 0.25, 0.25], ["Fe", "16e", 0.6253, 0.6253, 0.6253]], "relaxed_in": "r²SCAN", "starting_structure": "a calculated one from the Materials Project"}, "ground_state": {"method": "r²SCAN", "program": "dft", "energy_above_hull_meV_per_atom": 0, "magnetic_order": "ferrimagnetic"}, "notes_on_the_results": {"notes": ["Spin–orbit coupling is added to the collinear state by second variation. In r²SCAN the spin moments within atomic spheres are Sc −0.67, Zr −0.83, Fe 2.51 μB.", "The crystal and its order are cubic, so to second order in the coupling no direction is favoured. The fourth-order constant that is left isn't calculated. In a metal it is usually some hundredths of a MJ/m³, but can be much more where an atom has a large orbital moment."]}, "run_times": {"this_property": ["r²SCAN single point with force-theorem magnetic anisotropy (6 atoms, 432 k-points, spin-polarised): 37 s on 4 vCPUs (AMD EPYC)."]}}